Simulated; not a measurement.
{"formula": "Li2US3", "space_group": "C2/m", "property": "magnetic ground state among collinear orders", "method": {"name": "r²SCAN", "program": "dft", "known_error": "On compounds of Ce, Yb and the actinides in our tests, it told rightly whether a magnet has a net moment or is an antiferromagnet in 29 of 41, and gave moments to 30 of 43 that have no magnetic order."}, "notes": ["The moments are spins alone, and a site's is that within a sphere whose radius is about 0.4 of its atom's shortest bond.", "A label such as S1 counts that element's sites, in the structure's order.", "The values with spin–orbit coupling rest on a further run, with no atom moved and the spins started along c. All the others leave it out.", "The polarisation is averaged over about 0.1 eV.", "A partly filled 5f shell has several states in r²SCAN, and a calculation can end in one that is up to 0.1 eV per atom above the lowest, with another gap and another ranking of the magnetic orders.", "The moments on uranium are the spins alone, without the orbital moment, which opposes the spin and is usually as large or larger. The real moments on uranium, and their order, may be quite different, or they may vanish.", "r²SCAN can give a metal moments that are too large, or that the real one lacks, and can choose the wrong order."], "caution": "Some of these results are doubtful; see the notes after them.", "values": {"magnetic_order": "ferromagnetic", "kind_of_order_is_decided_in_this_method": false, "net_moment_μB_per_formula_unit": 2.0, "magnetisation_T": 0.19, "site_moments_μB": {"U": 1.91, "S1": -0.06, "S2": -0.06}, "spin_polarisation_at_fermi_level_percent": 100, "whole_band_gap_of_the_insulating_spin_eV": 3.06, "with_spin_orbit": {"sizes_of_spin_moments_μB": {"U": 1.77}, "net_spin_moment_μB_per_formula_unit": 1.88}, "without_it_on_the_same_k_points": {"sizes_of_spin_moments_μB": {"U": 1.91}, "net_spin_moment_μB_per_formula_unit": 2.0}, "list_of_orders": [{"order": "parallel spins", "energy_meV_per_magnetic_atom": 0}, {"order": "spins opposed in none of the U–U pairs at 3.90 Å and all at 6.52 Å", "energy_meV_per_magnetic_atom": 1.7}, {"order": "spins opposed in 1/3 of the U–U pairs at 3.90 Å and all at 6.52 Å", "energy_meV_per_magnetic_atom": 22}, {"order": "spins opposed in 1/3 of the U–U pairs at 3.90 Å and none at 6.52 Å", "energy_meV_per_magnetic_atom": 22}, {"order": "spins opposed in all of the U–U pairs at 3.90 Å and half at 6.52 Å", "energy_meV_per_magnetic_atom": 116}]}, "structure": {"cell": {"a": 6.751, "b": 11.688, "c": 6.524, "beta": 110.27}, "sites": [["Li", "2a", 0, 0, 0], ["Li", "2d", 0, 0.5, 0.5], ["Li", "4g", 0, 0.335, 0], ["U", "4h", 0, 0.1669, 0.5], ["S", "4i", 0.2405, 0, 0.7523], ["S", "8j", 0.2463, 0.1708, 0.2531]], "relaxed_in": "r²SCAN", "starting_structure": "a calculated one from the Materials Project"}, "ground_state": {"method": "r²SCAN", "program": "dft", "energy_above_hull_meV_per_atom": 0}, "notes_on_the_results": {"notes": ["By their coarse meshes of k-points, the list's energies can be several meV off.", "The magnetic order is undecided, since the lowest states are too close to rank with confidence. One of them has opposed spins and no net moment, and the values are for another.", "This is the lowest state found from 14 collinear starts. The list's distances and energies, per U, are from rougher runs with fewer k-points, on the structure relaxed from parallel spins. With the full k-points, and relaxed only where that promised a gain, the best other state lies 1.5 meV per U higher. The list leaves out further states, from +25 up.", "It is a half-metal, with its gap in the minority spin. r²SCAN puts the filled 5f levels of uranium too high and the empty ones too low, which can close a gap, and then makes its magnetic order and spin polarisation unreliable.", "The ground state's bands, in r²SCAN, touch or overlap only slightly, and that functional can close a real gap."]}}